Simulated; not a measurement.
{"material": "amorphous SiO₂/largely crystalline HfO₂ with an oxide layer of 50% Ce and 50% Y", "family": "dipole layers between amorphous silica and largely crystalline hafnia", "design": {"dopant": "Y", "codopant": "Ce", "share": 50}, "added_cations_1e14_per_cm2": {"Ce": 3.63, "Y": 3.63}, "method": "Learned potentials made this structure. NEP89 quenched the two films, and PET-MAD relaxed them, and then, with every mass set to 25 u, melted the middle of the stack at 5000 K, held it at 3200 K for 4.5 ps, cooled it to 1400 K in 9 ps and then to 100 K, and relaxed it. r²SCAN at 500 eV (PAW, Γ point, dipole correction) then relaxed it for up to 12 steps, towards 0.12 eV/Å. Atoms tagged 0 stayed where the potentials put them, and those tagged 2 moved as one body. The undoped stacks' and crystalline oxides' values were calculated beforehand in the DFT code, with the same PAW files. A threshold shift is the vacuum step of a blank, which is the same stack with a layer of HfO₂, less this stack's.", "check_against_measurements": "This method missed its check: for six elements, differences between mean shifts were 0.32 V off, where 0.25 was allowed and predicting no change gives 0.44. That supports a large change's direction, and not its size. The other quantities are unchecked. No measured shift was compared for Ce. Measured with Y alone, in other stacks: −0.14 V for 0.1 nm of its oxide, and −0.22 V for 0.7 nm (Zheng et al., IEEE Transactions on Electron Devices, 2022).", "limits": "There is no silicon channel, gate metal or fixed charge, and the layer was put at the interface by hand. The potentials have no explicit long-range electrostatics. PET-MAD's energies favour large dipoles more than r²SCAN's do, so it probably exaggerates differences between layers. The slab's free faces can set its gap. The melt's height is fixed by an assumed volume for each oxide, which the added thickness mostly repeats.", "note": "This is one small glass. Its step scatters from glass to glass by 0.6 to 1.2 V, depending on the layer, so only the mean of many is a prediction. A state's shares are as the DFT code divides it among the atoms, and another division would give other shares.", "zero_of_the_shifts": "The blank only adds HfO₂ to HfO₂, which should shift nothing, yet its vacuum step lies 0.26 ± 0.05 V from that of the stack with no layer, for an unknown cause. So the zero of these shifts is unsure by about that much, and those from the blank were mostly more negative than the measured ones.", "threshold_shift_of_all_cells_V": {"mean": -0.413, "standard_error": 0.062, "cells": 125, "mean_from_the_stack_with_no_layer": -0.145}, "r2SCAN": {"vacuum_step_hafnia_less_silica_eV": -0.432, "slab_gap_eV": 0.924, "highest_filled_state_shares": {"O": 0.95, "Si": 0.0, "Hf": 0.05, "Y": 0.0, "Ce": 0.0}, "lowest_empty_state_shares": {"O": 0.04, "Si": 0.0, "Hf": 0.0, "Y": 0.0, "Ce": 0.96}, "threshold_shift_V": -0.519, "largest_force_left_eV_per_angstrom": 0.518, "dopants": {"Ce": {"effective_coordination_number": 4.71, "oxygen_bond_angstrom": 2.241, "share_of_its_oxygens_on_Si": 0.39, "share_of_its_oxygens_on_Hf": 0.67}, "Y": {"effective_coordination_number": 5.46, "oxygen_bond_angstrom": 2.294, "share_of_its_oxygens_on_Si": 0.33, "share_of_its_oxygens_on_Hf": 0.76}}, "Si_O_Si_bridges": 41, "oxygens_on_one_Si": 14, "O_O_bonds": 0}, "structure_from_the_learned_potentials": {"cell_angstrom": [10.5, 10.5, 29.0], "elements": "O O O O Si O O Si O O O Si O O Si O O Si O O O O O O O O O O Si O Si O Si O O Si O Si O O O O Si O Si O O Si O O Si Si Si O O Si O O O O O Si Si O Si Si O Si Si Si O O O O O O O O O O Hf Hf Hf Hf Hf O Hf O O Hf Hf O O O O O O O O Hf O O O Hf Hf O Hf O O Hf Hf O Hf O O Hf O O O O O O Hf O O Hf Hf Hf O O Hf Hf Hf O Hf O O O O O O O O O O Y O Ce Ce O O Ce Y O O O O O O O Ce O Y O O Y", "tags": "0100001010110000100011001011011001110111011010101010100011111110001101102121212122212111221212222211221212211112222121111221121121112222111112211111111111111111111111", "positions_angstrom": [[1.927, 1.31, 7.471], [7.393, 5.975, 12.136], [3.949, 4.829, 5.7], [0.362, 1.265, 5.35], [1.901, 1.433, 5.838], [4.692, 8.739, 5.216], [6.518, 5.034, 9.98], [2.369, 4.428, 5.83], [6.091, 0.089, 20.249], [0.579, 6.617, 7.274], [10.426, 2.255, 15.201], [5.333, 2.408, 11.64], [9.398, 4.539, 7.051], [5.057, 4.369, 7.9], [8.849, 8.543, 5.895], [2.846, 0.21, 5.324], [0.606, 9.478, 11.849], [0.757, 1.27, 8.587], [10.086, 7.746, 5.174], [2.122, 8.178, 5.695], [9.75, 9.854, 16.557], [1.117, 1.266, 12.941], [7.41, 8.107, 5.263], [7.438, 3.297, 8.276], [5.38, 2.726, 10.043], [5.612, 6.641, 6.509], [4.755, 7.909, 9.343], [10.145, 6.865, 12.633], [5.364, 5.053, 6.47], [0.242, 7.591, 15.143], [7.642, 0.545, 13.0], [6.166, 9.104, 7.334], [8.04, 3.655, 6.799], [0.954, 4.021, 11.777], [0.339, 5.111, 9.379], [8.774, 8.182, 9.15], [9.86, 1.13, 7.783], [0.009, 0.139, 12.793], [4.068, 1.931, 12.458], [0.437, 2.53, 9.603], [2.357, 2.89, 5.276], [7.64, 9.207, 10.008], [7.916, 5.481, 10.679], [6.804, 4.389, 5.988], [0.063, 3.905, 10.447], [1.598, 4.3, 7.285], [6.23, 7.164, 14.021], [5.981, 8.136, 6.026], [6.535, 0.871, 11.62], [1.528, 5.65, 5.075], [6.293, 9.954, 10.653], [9.491, 1.085, 6.196], [6.083, 3.814, 9.039], [8.904, 10.156, 5.744], [3.611, 9.394, 7.522], [0.962, 7.053, 5.756], [5.995, 3.574, 12.549], [10.298, 8.48, 9.623], [8.41, 6.713, 9.712], [1.263, 0.061, 9.525], [3.359, 4.75, 13.366], [0.293, 9.218, 15.484], [4.088, 7.995, 10.834], [8.875, 8.168, 7.47], [4.966, 9.235, 8.413], [0.256, 5.11, 7.789], [4.129, 6.746, 11.825], [9.345, 4.365, 18.729], [3.306, 9.262, 5.922], [1.063, 9.198, 10.343], [5.4, 10.456, 9.387], [8.444, 2.309, 5.976], [2.581, 6.571, 23.863], [1.807, 9.659, 15.638], [2.577, 1.322, 23.866], [9.512, 5.244, 20.198], [6.078, 9.011, 23.922], [0.476, 4.708, 18.291], [4.326, 1.361, 21.912], [7.62, 8.114, 18.151], [9.579, 5.2, 22.391], [4.329, 2.615, 23.496], [0.83, 7.863, 23.493], [5.384, 5.558, 13.126], [7.828, 7.864, 23.493], [3.44, 7.384, 14.668], [7.012, 4.969, 16.567], [9.48, 0.212, 20.184], [7.828, 1.364, 21.911], [0.829, 2.613, 23.494], [7.703, 1.474, 19.808], [2.579, 9.012, 23.925], [6.118, 5.423, 20.345], [0.83, 4.085, 22.105], [0.825, 1.363, 21.91], [2.579, 3.763, 23.923], [9.577, 6.568, 23.864], [7.826, 6.614, 21.909], [2.641, 5.508, 20.297], [9.379, 9.154, 18.491], [6.077, 6.57, 23.863], [9.579, 3.759, 23.917], [9.124, 2.771, 19.068], [2.581, 10.45, 22.397], [0.906, 0.834, 19.642], [6.078, 1.322, 23.866], [6.078, 5.2, 22.392], [6.175, 2.657, 19.736], [9.376, 7.893, 20.074], [7.662, 6.793, 19.796], [2.222, 3.627, 17.54], [7.828, 9.337, 22.106], [6.079, 10.45, 22.396], [9.579, 9.008, 23.917], [6.079, 3.762, 23.92], [5.99, 9.38, 18.388], [4.326, 6.612, 21.906], [10.294, 7.263, 17.702], [0.829, 5.008, 14.543], [7.921, 5.289, 18.431], [3.532, 3.149, 18.858], [4.328, 4.085, 22.106], [4.328, 7.862, 23.493], [7.71, 0.216, 18.164], [0.873, 9.588, 18.818], [7.829, 2.615, 23.494], [3.804, 6.87, 16.702], [4.486, 1.629, 19.786], [4.329, 9.335, 22.107], [6.848, 2.992, 16.442], [10.438, 5.829, 16.35], [4.418, 6.304, 19.751], [9.58, 10.45, 22.394], [0.832, 9.336, 22.107], [2.579, 5.2, 22.393], [7.828, 4.086, 22.104], [7.391, 1.568, 14.194], [2.225, 5.535, 16.691], [4.569, 0.42, 18.171], [3.169, 7.405, 18.496], [7.241, 9.533, 13.366], [9.579, 1.318, 23.866], [0.828, 6.611, 21.909], [4.62, 0.509, 15.094], [8.963, 4.225, 10.757], [5.094, 8.998, 14.42], [9.192, 4.134, 16.869], [1.745, 6.506, 13.422], [8.924, 1.884, 16.269], [5.638, 4.817, 14.985], [10.076, 9.796, 14.105], [1.924, 3.102, 13.581], [0.88, 6.756, 19.598], [5.73, 7.907, 19.749], [9.074, 0.709, 12.252], [5.057, 8.602, 16.659], [3.019, 2.739, 15.869], [5.227, 5.77, 17.6], [5.165, 9.102, 11.544], [2.709, 0.478, 20.309], [8.484, 7.378, 13.668], [8.437, 6.095, 15.512], [5.394, 2.531, 14.779], [1.281, 1.832, 17.931], [2.506, 8.422, 10.571], [3.048, 0.564, 16.601]]}, "structure_after_r2SCAN": {"cell_angstrom": [10.5, 10.5, 29.0], "elements": "O O O O Si O O Si O O O Si O O Si O O Si O O O O O O O O O O Si O Si O Si O O Si O Si O O O O Si O Si O O Si O O Si Si Si O O Si O O O O O Si Si O Si Si O Si Si Si O O O O O O O O O O Hf Hf Hf Hf Hf O Hf O O Hf Hf O O O O O O O O Hf O O O Hf Hf O Hf O O Hf Hf O Hf O O Hf O O O O O O Hf O O Hf Hf Hf O O Hf Hf Hf O Hf O O O O O O O O O O Y O Ce Ce O O Ce Y O O O O O O O Ce O Y O O Y", "tags": "0100001010110000100011001011011001110111011010101010100011111110001101102121212122212111221212222211221212211112222121111221121121112222111112211111111111111111111111", "positions_angstrom": [[1.927, 1.31, 7.471], [7.492, 5.9, 12.042], [3.949, 4.829, 5.7], [0.362, 1.265, 5.35], [1.901, 1.433, 5.838], [4.692, 8.739, 5.216], [6.545, 4.964, 9.979], [2.369, 4.428, 5.83], [6.658, -0.091, 19.808], [0.579, 6.617, 7.274], [10.886, 2.068, 14.825], [5.408, 2.371, 11.54], [9.398, 4.539, 7.051], [5.057, 4.369, 7.9], [8.849, 8.543, 5.895], [2.846, 0.21, 5.324], [0.562, 9.282, 11.705], [0.757, 1.27, 8.587], [10.086, 7.746, 5.174], [2.122, 8.178, 5.695], [10.345, 9.761, 16.246], [1.318, 1.162, 12.429], [7.41, 8.107, 5.263], [7.438, 3.297, 8.276], [5.288, 2.725, 9.962], [5.612, 6.641, 6.509], [4.758, 7.825, 9.22], [10.31, 6.547, 12.246], [5.364, 5.053, 6.47], [0.515, 7.535, 14.639], [7.797, 0.625, 12.564], [6.166, 9.104, 7.334], [8.04, 3.655, 6.799], [1.116, 4.055, 11.695], [0.381, 5.106, 9.374], [8.785, 8.079, 9.104], [9.86, 1.13, 7.783], [0.131, 0.124, 12.481], [4.167, 1.864, 12.4], [0.496, 2.514, 9.604], [2.357, 2.89, 5.276], [7.672, 9.032, 9.92], [7.986, 5.371, 10.595], [6.804, 4.389, 5.988], [0.138, 3.886, 10.424], [1.598, 4.3, 7.285], [6.65, 7.295, 13.806], [5.981, 8.136, 6.026], [6.576, 1.021, 11.427], [1.528, 5.65, 5.075], [6.408, 9.752, 10.803], [9.491, 1.085, 6.196], [6.065, 3.784, 9.016], [8.904, 10.156, 5.744], [3.611, 9.394, 7.522], [0.962, 7.053, 5.756], [6.095, 3.502, 12.478], [10.336, 8.339, 9.498], [8.482, 6.563, 9.599], [1.225, 0.007, 9.479], [3.521, 4.593, 13.124], [0.669, 9.14, 15.005], [4.069, 7.872, 10.679], [8.875, 8.168, 7.47], [4.966, 9.235, 8.413], [0.256, 5.11, 7.789], [4.093, 6.544, 11.554], [9.871, 4.212, 18.386], [3.306, 9.262, 5.922], [1.069, 9.084, 10.196], [5.46, 10.302, 9.511], [8.444, 2.309, 5.976], [3.157, 6.373, 23.447], [2.2, 9.569, 15.011], [3.153, 1.124, 23.45], [10.142, 4.994, 19.824], [6.654, 8.813, 23.506], [0.891, 4.552, 17.738], [4.902, 1.164, 21.496], [8.163, 8.035, 17.758], [10.155, 5.002, 21.976], [4.905, 2.417, 23.08], [1.406, 7.666, 23.078], [5.466, 5.644, 13.063], [8.404, 7.666, 23.077], [4.047, 7.038, 14.232], [7.456, 4.806, 16.286], [10.026, 0.021, 19.741], [8.404, 1.166, 21.495], [1.405, 2.416, 23.078], [8.235, 1.295, 19.402], [3.155, 8.814, 23.509], [6.712, 5.27, 19.93], [1.406, 3.887, 21.69], [1.401, 1.165, 21.494], [3.155, 3.565, 23.507], [10.153, 6.37, 23.448], [8.402, 6.416, 21.493], [3.185, 5.276, 19.864], [9.96, 8.984, 18.106], [6.653, 6.373, 23.448], [10.155, 3.562, 23.501], [9.594, 2.615, 18.574], [3.157, 10.252, 21.981], [1.473, 0.629, 19.287], [6.654, 1.124, 23.45], [6.654, 5.002, 21.977], [6.724, 2.485, 19.322], [9.951, 7.678, 19.649], [8.158, 6.701, 19.416], [2.694, 3.468, 17.188], [8.404, 9.139, 21.69], [6.655, 10.253, 21.98], [10.155, 8.81, 23.501], [6.655, 3.564, 23.504], [6.484, 9.237, 17.964], [4.902, 6.414, 21.491], [10.876, 7.172, 17.27], [1.127, 4.87, 14.324], [8.581, 5.243, 18.007], [4.063, 2.94, 18.428], [4.904, 3.887, 21.69], [4.904, 7.664, 23.078], [8.216, 0.158, 17.669], [1.491, 9.408, 18.413], [8.405, 2.417, 23.078], [4.43, 6.564, 16.3], [5.03, 1.465, 19.379], [4.905, 9.137, 21.691], [7.198, 2.859, 16.073], [10.694, 5.73, 15.934], [4.967, 6.123, 19.356], [10.156, 10.252, 21.978], [1.408, 9.138, 21.691], [3.155, 5.002, 21.978], [8.404, 3.889, 21.689], [7.626, 1.31, 13.974], [2.903, 5.271, 16.318], [5.062, 0.264, 17.763], [3.717, 7.165, 18.087], [7.326, 9.55, 12.411], [10.155, 1.12, 23.45], [1.404, 6.413, 21.493], [4.943, 0.387, 14.849], [9.033, 4.118, 10.735], [5.221, 8.934, 14.068], [9.53, 3.926, 16.329], [1.905, 6.151, 12.88], [9.275, 1.732, 15.921], [5.835, 4.897, 14.878], [10.189, 9.894, 13.869], [2.174, 2.813, 13.435], [1.482, 6.597, 19.169], [6.265, 7.762, 19.336], [9.253, 0.791, 11.888], [5.456, 8.442, 16.289], [3.373, 2.506, 15.509], [5.851, 5.621, 17.396], [5.083, 8.924, 11.53], [3.291, 0.278, 19.896], [8.762, 7.3, 13.335], [8.762, 6.028, 15.183], [5.616, 2.426, 14.597], [1.76, 1.647, 17.6], [2.496, 8.305, 10.428], [3.361, 0.301, 16.36]]}, "run_times": ["melt and quench of 2 cells with the learned potential PET-MAD, 64 runs (166 atoms): 2,122 to 6,489 s each on 4 vCPUs (AMD EPYC, Intel Xeon).", "r²SCAN relaxation, 128 runs (166 atoms): 437 to 18,633 s each on 16 vCPUs (AMD EPYC, Intel Xeon).", "HSE06 single point, 4 runs (166 atoms): 492 to 839 s each on 16 vCPUs (AMD EPYC)."]}